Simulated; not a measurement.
{"formula": "Ti6IrCu", "space_group": "I4/mmm", "property": "orbital make-up of the electronic states", "method": {"name": "r²SCAN, with Löwdin's projections of the states", "program": "our DFT code", "known_error": "In our tests on 61 crystals, our DFT code and VASP agreed within 0.05 eV on a centre and 1 point on a share nine times in ten, but another choice of orbitals often changes a share by 10 to 60% of itself, and typically moves a centre by 0.1 eV, or by 0.3 for an early metal's d and 0.7 for a metal's p."}, "notes": ["Our DFT code projects the states on free atoms' orbitals, made orthogonal by Löwdin's method, and our own script averages over energy, so counts and shares are approximate.", "A shell's centre is the mean energy of the middle 80% of its filled states, over all its element's atoms, and its marks are the means around their 10% and 90% points. Its count includes its share of the bonds, so a formally empty shell has one too.", "Energies are from the Fermi level, and states are counted down to −12 eV, or −17 for Ti 3d. A shell may have gaps between its marks, so its centre is a mean and needn't be a level. Weight in a distant band can pull a mark far out, and the centre too.", "Densities of states are of both spins, and are converged to about 5%, except beside narrow peaks and in dips. Those at the Fermi level are averaged over about 0.1 eV, so beside a steep edge they take in its tail.", "The rest of the states lies in shells that aren't named, such as most elements' outer s, or in no orbital, as between the atoms. Most metals' empty p shells aren't projected on, so their neighbours' counts and shares take in part of that weight.", "These states are calculated without spin–orbit coupling, which would split Ir 5d."], "values": {"filled_shells": {"Ti 3d": {"electrons_per_atom": 3.0, "centre_eV": -1.41, "lower_mark_eV": -3.9, "upper_mark_eV": -0.3}, "Ir 5d": {"electrons_per_atom": 8.0, "centre_eV": -3.73, "lower_mark_eV": -4.7, "upper_mark_eV": -2.1}, "Cu 3d": {"electrons_per_atom": 9.7, "centre_eV": -3.62, "lower_mark_eV": -4.4, "upper_mark_eV": -2.5}}, "states_at_the_fermi_level_per_eV_per_atom": 0.97, "mean_states_per_eV_per_atom_in_ranges_from_the_fermi_level": {"−1.5 to 0 eV": 1.16, "−0.3 to 0 eV": 0.99, "0 to 0.3 eV": 0.79, "0 to 1.5 eV": 1.19}, "shares_at_the_fermi_level_percent": {"Ti 3d": 79, "Ir 5d": 3, "Cu 3d": 1, "the rest": 17}, "states_at_the_fermi_level_per_eV_per_atom_of_its_element": {"Ti 3d": 1.03, "Ir 5d": 0.23, "Cu 3d": 0.063}}, "structure": {"cell": {"a": 4.283, "c": 13.735}, "sites": [["Ti", "4e", 0, 0, 0.2497], ["Ti", "8g", 0, 0.5, 0.1154], ["Ir", "2a", 0, 0, 0], ["Cu", "2b", 0, 0, 0.5]], "relaxed_in": "r²SCAN", "starting_structure": "a calculated one from the Alexandria database"}, "ground_state": {"method": "r²SCAN", "program": "our DFT code", "energy_above_hull_meV_per_atom": 44, "magnetic_order": "none"}, "notes_on_the_results": {"notes": ["Within 1.5 eV of the Fermi level the density of states, per eV and atom and averaged over about 0.1 eV, is highest (1.87) at the upper end of that range. Within 1.5 eV of the Fermi level it is lowest (0.68) at +0.20 eV."]}, "run_times": {"this_property": ["Our DFT code, r²SCAN single point with density of states (8 atoms, 9×9×9 k-mesh, 16×16×16 k-mesh for the density of states): 19 s on 16 vCPUs (AMD EPYC)."]}}